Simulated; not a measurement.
{"formula": "BiCuS2", "space_group": "Pnma", "property": "point defect", "of": {"defect": "S on Bi's site"}, "method": {"name": "HSE06 supercell at one k-point, with the atoms held where r²SCAN+rVV10 left them after a search in PBEsol, and corrected for its size", "program": "VASP 6.6.1, with our DFT code for the band gap and the permittivities, and pydefect 0.10.1 for the correction", "known_error": "This sort of defect wasn't checked systematically, but donors' levels deeper than 0.1 eV were 0.3 eV from measured ones on average, and anion vacancies' 0.5 eV."}, "notes": ["Charges from +1 to −1 were calculated, in a supercell of 64 atoms whose images lie 9.9 Å apart. There, at one mean-value k-point, away from Γ, VASP relaxed eleven defect structures with PBEsol, and then, with r²SCAN+rVV10, the best at each charge that the defect held. A relaxation stops, often at its first step in the second functional, once it is predicted to gain under 4 meV more in the first or 8 meV in the second, and that gain is counted. One that runs out of steps may have up to 50 meV left. The size correction (after Kumagai and Oba) uses a static permittivity of 17 to 38 by axis.", "Only the nearest neighbours are listed, so longer bonds may be left out.", "The remaining notes are on the crystal's structure and ground state.", "r²SCAN+rVV10 puts Cu's and Ag's filled d levels too high, so such a compound's gap is typically 0.6 to 1.1 eV too narrow, and can close.", "With spin–orbit coupling a gap in r²SCAN+rVV10 is usually too narrow, so it needn't be nearer the real one than the gap without."], "caution": "Some of these results are doubtful; see the notes after them.", "values": {"host_band_gap_eV": 1.3, "stable_charges": null, "transition_levels": [{"charges": "+1/-1", "above_valence_band_eV": null, "below_conduction_band_eV": null}]}, "structure": {"cell": {"a": 6.18, "b": 3.891, "c": 14.362}, "sites": [["Bi", "4c", 0.2323, 0.25, 0.0623], ["Cu", "4c", 0.2443, 0.25, 0.8285], ["S", "4c", 0.1389, 0.25, 0.4011], ["S", "4c", 0.377, 0.25, 0.6804]], "relaxed_in": "r²SCAN+rVV10", "starting_structure": "a measured one from the Crystallography Open Database"}, "ground_state": {"method": "r²SCAN+rVV10", "program": "our DFT code", "energy_above_hull_meV_per_atom": 0, "magnetic_order": "none"}, "notes_on_the_results": {"notes": ["VASP then ran HSE06 on two of the defect's structures and on the perfect cell, with the atoms held. Those are the states that were stable in r²SCAN or might become so, and the hybrid hasn't tested any other charge. The valence-band top is the perfect cell's highest level, moved by r²SCAN's step from its k-point to the true top, and the gap of 1.3 eV is HSE06's by our DFT code. These values leave out spin–orbit coupling, which narrows the ground state's gap by 0.17 eV.", "As the Fermi level rises through the gap, the defect's charge seems to go from +1 to −1. (+1/−1) isn't settled: at a charge of 0, the search for a trapped hole found only one that has at most a quarter of its orbital on any one atom, and whose depth this method can't give. Whatever that state's energy, the charges +1 and −1 cross 0.36 eV above the valence-band top and 0.94 eV below the conduction-band bottom, so the acceptor level is at least that deep. The charge of +1 may not be stable at all, since the state at a charge of 0 may lie lower.", "Counting from the valence-band top, the study from r²SCAN+rVV10's energies, in the same gap, has (+1/−1) unsettled at 0.46 eV.", "At a charge of +1, it has 3 S at 2.15 to 2.18 Å, where Bi had 5 S at 2.57 to 3.13 Å (of which 2 S are now 3.53 Å away), and lies 0.6 Å off the site. At a charge of −1, it has 2 S at 2.11 Å, where Bi had 5 S at 2.57 to 3.13 Å (of which 3 S are now 3.27 to 3.57 Å away), and lies 0.6 Å off the site.", "At a charge of +1, HSE06 leaves a force of 0.7 eV/Å, net of any in the perfect cell, on an atom, so that state might gain up to some tenths of an eV by relaxing."]}, "run_times": {"this_property": ["Our DFT code, r²SCAN single point, 2 runs (16 atoms): 7 s (24 k-points) and 14 s (112 k-points) on 4 vCPUs (AMD EPYC).", "Our DFT code, r²SCAN single point with band energies, 2 runs (16 atoms, 80 k-points): 9 s (bands at 52 k-points) and 12 s (bands at 103 k-points) on 16 vCPUs (AMD EPYC).", "Our DFT code, r²SCAN single point with band energies, 2 runs (16 atoms): 16 s (80 k-points, bands at 22 k-points) and 18 s (64 k-points, bands at 4 k-points) on 4 vCPUs (AMD EPYC).", "Our DFT code, HSE06 single point with band energies (16 atoms, 64 k-points, bands at 5 k-points): 2.5 min on 32 vCPUs (AMD EPYC).", "Our DFT code, r²SCAN DFPT Γ-point phonons, permittivity and Born charges with their ground state (16 atoms, 80 k-points, 288-point k-mesh for the density and further k-points of its own for the field's response): 4.0 min on 16 vCPUs (AMD EPYC).", "pydefect, finite-size charge corrections, 18 runs: 2 to 5 s each on 4 vCPUs, summing to 58 s.", "Its runs, timed or not, include those on the perfect crystal, and the semilocal search for the defect's structures."]}}